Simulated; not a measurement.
{"material": "amorphous SiO₂/largely crystalline HfO₂ with an oxide layer of 50% Cs and 50% Hg", "family": "dipole layers between amorphous silica and largely crystalline hafnia", "design": {"dopant": "Hg", "codopant": "Cs", "share": 50}, "added_cations_1e14_per_cm2": {"Cs": 3.63, "Hg": 3.63}, "method": "Learned potentials made this structure. NEP89 quenched the two films, and PET-MAD relaxed them, and then, with every mass set to 25 u, melted the middle of the stack at 5000 K, held it at 3200 K for 4.5 ps, cooled it to 1400 K in 9 ps and then to 100 K, and relaxed it. r²SCAN at 500 eV (PAW, Γ point, dipole correction) then relaxed it for up to 12 steps, towards 0.12 eV/Å. Atoms tagged 0 stayed where the potentials put them, and those tagged 2 moved as one body. The undoped stacks' and crystalline oxides' values were calculated beforehand in the DFT code, with the same PAW files. A threshold shift is the vacuum step of a blank, which is the same stack with a layer of HfO₂, less this stack's.", "check_against_measurements": "This method missed its check: for six elements, differences between mean shifts were 0.32 V off, where 0.25 was allowed and predicting no change gives 0.44. That supports a large change's direction, and not its size. The other quantities are unchecked. No measured shift was compared for Cs. No measured shift was compared for Hg.", "limits": "There is no silicon channel, gate metal or fixed charge, and the layer was put at the interface by hand. The potentials have no explicit long-range electrostatics. PET-MAD's energies favour large dipoles more than r²SCAN's do, so it probably exaggerates differences between layers. The slab's free faces can set its gap. The melt's height is fixed by an assumed volume for each oxide, which the added thickness mostly repeats.", "note": "This is one small glass. Its step scatters from glass to glass by 0.6 to 1.2 V, depending on the layer, so only the mean of many is a prediction. A state's shares are as the DFT code divides it among the atoms, and another division would give other shares.", "zero_of_the_shifts": "The blank only adds HfO₂ to HfO₂, which should shift nothing, yet its vacuum step lies 0.26 ± 0.05 V from that of the stack with no layer, for an unknown cause. So the zero of these shifts is unsure by about that much, and those from the blank were mostly more negative than the measured ones.", "threshold_shift_of_all_cells_V": {"mean": -1.656, "standard_error": 0.107, "cells": 99, "mean_from_the_stack_with_no_layer": -1.392}, "r2SCAN": {"vacuum_step_hafnia_less_silica_eV": -0.42, "slab_gap_eV": 1.207, "highest_filled_state_shares": {"O": 0.85, "Si": 0.0, "Hf": 0.02, "Cs": 0.01, "Hg": 0.11}, "lowest_empty_state_shares": {"O": 0.44, "Si": 0.01, "Hf": 0.02, "Cs": 0.01, "Hg": 0.52}, "threshold_shift_V": -0.945, "largest_force_left_eV_per_angstrom": 0.567, "dopants": {"Cs": {"effective_coordination_number": 6.16, "oxygen_bond_angstrom": 3.146, "share_of_its_oxygens_on_Si": 0.6, "share_of_its_oxygens_on_Hf": 0.45}, "Hg": {"effective_coordination_number": 2.36, "oxygen_bond_angstrom": 2.069, "share_of_its_oxygens_on_Si": 0.44, "share_of_its_oxygens_on_Hf": 0.56}}, "Si_O_Si_bridges": 44, "oxygens_on_one_Si": 8, "O_O_bonds": 0}, "structure_from_the_learned_potentials": {"cell_angstrom": [10.5, 10.5, 30.0], "elements": "O O O O O Si Si O Si Si Si Si O O O O O O Si O O O Si O Si Si O Si Si O O O O O O Si O O O O Si O O O O Si Si Si O O O Si Si Si O O O O O O O Si O O O Si O O Si Si O O Hf O O O Hf Hf O O O O Hf O O Hf O O Hf O Hf O O O Hf O O O O O Hf Hf O O O O O O O Hf O O O O O O O Hf Hf Hf Hf O O O O O Hf O O Hf Hf O O Hf Hf O O Hf Hf O Hf Hf O O Cs O Hg O Hg O O O Cs Hg Hg Cs O Cs", "tags": "00011101110100101100001110110011101000110001010010101100001001111000111112211211212111211122221112222112222221121112112221112222221211211211122111111111111111", "positions_angstrom": [[0.65, 7.372, 8.774], [7.923, 1.244, 9.002], [8.606, 9.774, 5.989], [4.229, 1.933, 12.077], [3.282, 9.061, 9.949], [7.25, 7.222, 10.095], [7.054, 9.508, 6.432], [5.862, 8.079, 10.341], [8.263, 2.833, 9.415], [6.281, 4.623, 11.205], [3.577, 5.791, 7.364], [4.451, 8.6, 11.062], [9.646, 9.429, 8.297], [1.666, 3.479, 5.437], [8.723, 7.98, 10.276], [0.365, 2.667, 7.535], [1.452, 2.686, 12.011], [2.3, 5.088, 11.207], [6.63, 6.561, 7.167], [2.725, 1.775, 7.059], [2.504, 6.864, 6.765], [7.392, 6.573, 8.612], [2.786, 2.053, 11.334], [2.338, 0.501, 11.32], [8.46, 1.313, 17.176], [6.426, 0.661, 8.74], [5.601, 0.688, 10.11], [10.38, 3.126, 11.851], [10.016, 9.482, 6.729], [9.395, 3.806, 5.665], [9.642, 2.965, 10.348], [10.47, 4.729, 12.281], [2.5, 8.712, 14.124], [0.58, 0.2, 6.546], [9.865, 2.194, 17.23], [1.262, 1.297, 7.549], [8.175, 3.65, 7.978], [7.003, 2.709, 5.738], [7.191, 5.991, 11.129], [4.874, 4.891, 10.431], [0.353, 3.848, 6.389], [1.536, 0.612, 8.977], [5.041, 6.431, 7.456], [6.723, 1.05, 12.601], [3.737, 4.37, 6.618], [2.474, 7.544, 13.095], [5.783, 1.675, 6.048], [3.136, 2.977, 6.053], [8.482, 0.154, 16.104], [4.432, 2.27, 5.32], [3.758, 7.5, 12.025], [7.929, 3.869, 6.391], [3.32, 4.592, 10.101], [1.959, 10.027, 10.121], [6.676, 9.743, 8.005], [6.801, 7.912, 6.262], [5.627, 1.62, 7.682], [6.175, 0.134, 5.606], [6.074, 4.244, 12.748], [0.434, 5.36, 7.005], [0.163, 8.031, 6.312], [10.102, 8.43, 9.486], [0.565, 9.269, 10.482], [7.083, 3.457, 10.356], [4.846, 9.808, 12.062], [0.928, 6.899, 7.218], [2.892, 5.455, 8.796], [7.207, 5.324, 6.28], [5.418, 0.812, 11.76], [1.31, 5.646, 12.333], [3.074, 2.971, 10.004], [1.092, 7.259, 12.137], [10.381, 2.514, 19.224], [1.52, 0.063, 22.667], [10.265, 8.168, 24.677], [6.698, 3.949, 20.739], [6.765, 7.667, 19.212], [3.268, 1.48, 23.15], [1.396, 8.897, 18.989], [10.233, 1.23, 20.893], [6.769, 0.11, 24.622], [6.787, 7.528, 17.178], [10.266, 6.728, 23.153], [10.337, 3.977, 20.743], [3.255, 6.473, 20.991], [8.51, 4.987, 20.537], [5.016, 7.843, 22.863], [1.444, 6.409, 19.05], [1.506, 10.292, 20.495], [4.921, 1.141, 19.032], [5.017, 9.316, 24.252], [8.528, 5.315, 22.667], [3.267, 0.111, 24.623], [8.514, 7.841, 22.865], [3.274, 2.455, 19.462], [3.258, 1.225, 21.062], [8.518, 3.482, 19.157], [6.763, 8.169, 24.68], [5.017, 2.594, 22.86], [6.768, 5.359, 24.622], [5.017, 4.066, 24.25], [1.554, 5.074, 20.522], [8.409, 0.926, 18.848], [10.27, 5.36, 24.627], [3.267, 5.361, 24.625], [3.268, 8.171, 24.678], [8.528, 0.063, 22.667], [1.519, 5.313, 22.668], [10.269, 0.109, 24.625], [10.276, 7.686, 19.502], [7.09, 2.234, 17.197], [8.517, 2.592, 22.865], [3.251, 9.22, 20.692], [10.262, 9.181, 20.914], [8.599, 8.804, 19.035], [1.516, 7.841, 22.866], [6.769, 6.454, 20.99], [3.27, 7.719, 19.168], [3.266, 6.731, 23.152], [6.765, 6.73, 23.153], [1.517, 9.316, 24.252], [1.613, 3.638, 18.951], [2.287, 5.929, 13.661], [1.626, 1.157, 19.006], [5.022, 0.067, 22.667], [10.269, 2.919, 24.674], [8.518, 9.315, 24.252], [6.765, 2.92, 24.676], [1.52, 2.592, 22.863], [1.52, 4.065, 24.252], [8.506, 10.255, 20.514], [3.269, 2.919, 24.676], [5.052, 8.888, 18.976], [5.007, 5.081, 20.526], [6.766, 1.482, 23.151], [10.298, 6.466, 21.093], [10.238, 7.951, 15.289], [8.52, 4.065, 24.252], [5.031, 10.26, 20.502], [6.797, 1.222, 20.949], [6.673, 2.476, 19.238], [10.268, 1.478, 23.15], [5.018, 5.316, 22.666], [3.279, 3.923, 20.864], [4.889, 5.35, 16.198], [4.934, 3.637, 18.929], [7.686, 3.029, 13.26], [3.258, 7.646, 17.162], [1.5, 7.721, 16.226], [6.784, 9.18, 20.751], [4.995, 6.384, 19.034], [8.633, 6.322, 19.071], [5.377, 9.947, 16.117], [8.603, 4.281, 15.751], [8.567, 7.731, 16.337], [1.063, 0.753, 15.322], [9.617, 2.257, 12.968], [8.925, 9.647, 13.142]]}, "structure_after_r2SCAN": {"cell_angstrom": [10.5, 10.5, 30.0], "elements": "O O O O O Si Si O Si Si Si Si O O O O O O Si O O O Si O Si Si O Si Si O O O O O O Si O O O O Si O O O O Si Si Si O O O Si Si Si O O O O O O O Si O O O Si O O Si Si O O Hf O O O Hf Hf O O O O Hf O O Hf O O Hf O Hf O O O Hf O O O O O Hf Hf O O O O O O O Hf O O O O O O O Hf Hf Hf Hf O O O O O Hf O O Hf Hf O O Hf Hf O O Hf Hf O Hf Hf O O Cs O Hg O Hg O O O Cs Hg Hg Cs O Cs", "tags": "00011101110100101100001110110011101000110001010010101100001001111000111112211211212111211122221112222112222221121112112221112222221211211211122111111111111111", "positions_angstrom": [[0.65, 7.372, 8.774], [7.923, 1.244, 9.002], [8.606, 9.774, 5.989], [4.214, 1.944, 12.044], [3.274, 9.047, 9.891], [7.247, 7.218, 10.091], [7.054, 9.508, 6.432], [5.858, 8.08, 10.325], [8.266, 2.82, 9.398], [6.289, 4.615, 11.182], [3.577, 5.791, 7.364], [4.439, 8.606, 11.012], [9.646, 9.429, 8.297], [1.666, 3.479, 5.437], [8.724, 7.966, 10.257], [0.365, 2.667, 7.535], [1.418, 2.602, 11.99], [2.375, 4.97, 11.241], [6.63, 6.561, 7.167], [2.725, 1.775, 7.059], [2.504, 6.864, 6.765], [7.392, 6.573, 8.612], [2.772, 2.029, 11.294], [2.376, 0.463, 11.3], [7.959, 0.937, 16.594], [6.426, 0.661, 8.74], [5.603, 0.685, 10.106], [10.363, 3.078, 11.805], [10.016, 9.482, 6.729], [9.395, 3.806, 5.665], [9.654, 2.89, 10.308], [10.441, 4.687, 12.152], [2.14, 8.819, 13.792], [0.58, 0.2, 6.546], [9.223, 2.112, 16.526], [1.262, 1.297, 7.549], [8.175, 3.65, 7.978], [7.003, 2.709, 5.738], [7.174, 5.992, 11.132], [4.897, 4.836, 10.373], [0.353, 3.848, 6.389], [1.536, 0.612, 8.977], [5.041, 6.431, 7.456], [6.652, 1.064, 12.652], [3.737, 4.37, 6.618], [2.318, 7.591, 12.868], [5.783, 1.675, 6.048], [3.136, 2.977, 6.053], [8.176, -0.173, 15.524], [4.432, 2.27, 5.32], [3.719, 7.515, 11.978], [7.929, 3.869, 6.391], [3.341, 4.537, 10.061], [1.957, 10.016, 10.095], [6.676, 9.743, 8.005], [6.801, 7.912, 6.262], [5.627, 1.62, 7.682], [6.175, 0.134, 5.606], [6.076, 4.232, 12.735], [0.434, 5.36, 7.005], [0.163, 8.031, 6.312], [10.105, 8.426, 9.481], [0.549, 9.295, 10.472], [7.114, 3.454, 10.362], [4.81, 9.809, 12.027], [0.928, 6.899, 7.218], [2.892, 5.455, 8.796], [7.207, 5.324, 6.28], [5.407, 0.814, 11.746], [1.264, 5.606, 12.183], [3.05, 2.924, 9.944], [1.062, 7.181, 11.82], [9.77, 2.03, 18.757], [0.921, -0.36, 22.03], [9.665, 7.745, 24.04], [6.048, 3.537, 20.134], [6.055, 7.306, 18.544], [2.668, 1.057, 22.513], [0.805, 8.49, 18.372], [9.66, 0.781, 20.349], [6.17, -0.313, 23.985], [6.204, 7.125, 16.531], [9.666, 6.305, 22.516], [9.731, 3.516, 20.161], [2.643, 6.034, 20.338], [7.883, 4.546, 19.968], [4.417, 7.42, 22.226], [0.849, 5.978, 18.419], [0.916, 9.861, 19.897], [4.28, 0.744, 18.402], [4.418, 8.893, 23.615], [7.928, 4.891, 22.03], [2.667, -0.312, 23.986], [7.914, 7.417, 22.228], [2.643, 2.05, 18.854], [2.649, 0.791, 20.416], [7.877, 2.972, 18.648], [6.164, 7.746, 24.043], [4.417, 2.171, 22.223], [6.169, 4.936, 23.985], [4.418, 3.643, 23.614], [0.94, 4.651, 19.905], [8.217, 0.483, 18.203], [9.67, 4.936, 23.99], [2.668, 4.938, 23.988], [2.668, 7.747, 24.041], [7.928, -0.36, 22.03], [0.92, 4.89, 22.031], [9.67, -0.315, 23.988], [9.721, 7.282, 18.855], [6.532, 1.729, 16.674], [7.918, 2.168, 22.228], [2.658, 8.779, 20.073], [9.672, 8.747, 20.279], [7.97, 8.251, 18.458], [0.917, 7.418, 22.23], [6.291, 6.045, 20.244], [2.647, 7.303, 18.549], [2.666, 6.308, 22.515], [6.165, 6.307, 22.516], [0.918, 8.893, 23.616], [0.968, 3.217, 18.327], [2.144, 6.008, 13.539], [0.989, 0.743, 18.404], [4.422, -0.356, 22.03], [9.669, 2.496, 24.037], [7.918, 8.892, 23.615], [6.166, 2.497, 24.039], [0.92, 2.168, 22.226], [0.92, 3.642, 23.615], [7.916, 9.791, 19.9], [2.67, 2.496, 24.04], [4.416, 8.511, 18.307], [4.375, 4.671, 19.896], [6.167, 1.058, 22.514], [9.62, 6.023, 20.415], [9.642, 7.161, 14.594], [7.921, 3.642, 23.615], [4.407, 9.856, 19.883], [6.237, 0.784, 20.242], [5.974, 2.073, 18.649], [9.669, 1.055, 22.514], [4.419, 4.893, 22.029], [2.665, 3.492, 20.231], [4.339, 5.014, 15.462], [4.3, 3.246, 18.285], [7.7, 3.041, 13.19], [2.609, 7.268, 16.55], [0.844, 7.316, 15.658], [6.148, 8.773, 20.093], [4.375, 5.987, 18.399], [8.233, 5.667, 18.179], [4.788, 9.611, 15.428], [8.578, 4.192, 16.668], [7.965, 7.176, 15.638], [0.857, 0.793, 14.889], [9.586, 2.271, 12.963], [8.82, 9.544, 12.847]]}, "run_times": ["melt and quench of 2 cells with the learned potential PET-MAD, 64 runs (158 atoms): 2,548 to 8,130 s each on 4 vCPUs (AMD EPYC, Intel Xeon).", "r²SCAN relaxation, 119 runs (158 atoms): 164 to 1,508 s each on 16 vCPUs (AMD EPYC, Intel Xeon).", "HSE06 single point, 3 runs (158 atoms): 474 to 675 s each on 16 vCPUs (AMD EPYC)."]}